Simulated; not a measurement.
{"formula": "C7H6K3N3O4PbS3", "space_group": "P2_1/m", "property": "spin–orbit splittings at the band edges", "method": {"name": "r²SCAN with spin–orbit coupling", "program": "dft", "known_error": "In our tests on 11 semiconductors with no atom heavier than tellurium, r²SCAN's split-off energies were typically 5% under the measured ones (in Carrier and Wei, arXiv:cond-mat/0403409), while its gaps are usually too narrow, and its spin splittings have had only one test against measurement (Sakano et al., arXiv:1205.3005)."}, "notes": ["The bands, and so the gap, were made self-consistent with spin–orbit coupling, with no atom moved.", "The crystal has an inversion, which with time reversal keeps every level twofold, so no band's spins are split.", "Coordinates of k are in the reciprocal axes of the conventional cell.", "The remaining notes are on the crystal's structure and ground state.", "The gap in r²SCAN+rVV10 is typically 20 to 30% too narrow, by our tests.", "With spin–orbit coupling a gap in r²SCAN+rVV10 is usually too narrow, so it needn't be nearer the real one than the gap without."], "caution": "The crystal's structure or ground state is in some doubt; see the notes after the results.", "structure": {"cell": {"a": 6.183, "b": 18.897, "c": 7.53, "beta": 106.69}, "sites": [["K", "2e", 0.2671, 0.25, 0.0715], ["K", "4f", 0.3692, 0.0925, 0.3952], ["Pb", "2e", 0.9353, 0.25, 0.4477], ["C", "2e", 0.4892, 0.25, 0.6196], ["C", "4f", 0.0533, 0.5784, 0.3389], ["C", "4f", 0.2074, 0.6362, 0.8236], ["C", "4f", 0.2419, 0.5691, 0.9342], ["O", "4f", 0.0117, 0.6648, 0.7777], ["O", "4f", 0.3672, 0.6622, 0.7724], ["N", "2e", 0.3583, 0.25, 0.4692], ["N", "4f", 0.2157, 0.5438, 0.3988], ["H", "4f", 0.1011, 0.5588, 0.99], ["H", "4f", 0.2571, 0.5254, 0.8431], ["H", "4f", 0.3989, 0.5721, 0.0465], ["S", "2e", 0.6656, 0.25, 0.824], ["S", "4f", 0.1757, 0.1256, 0.744]], "relaxed_in": "r²SCAN+rVV10", "starting_structure": "a measured one from the Crystallography Open Database"}, "values": {"r²SCAN_gap_without_the_coupling_eV": 4.06, "r²SCAN_gap_with_the_coupling_eV": 3.6, "valence_top_at": "zone-boundary point k = (0, 0, 0.5)", "conduction_bottom_at": "near k = (0.5, 0, −0.17)", "valence_spin_splitting_meV": 0, "valence_spin_splitting_coefficient_α_eV_Å": 0, "conduction_spin_splitting_meV": 0, "conduction_spin_splitting_coefficient_α_eV_Å": 0}, "ground_state": {"method": "r²SCAN+rVV10", "program": "dft", "energy_above_hull_meV_per_atom": 142, "magnetic_order": "none"}, "notes_on_the_results": {"notes": ["Without the coupling, neither edge is a threefold level that lies clear of the other bands, so no split-off energy is given.", "The remaining notes are on the crystal's structure and ground state.", "The ground state's band edges weren't searched for again with spin–orbit coupling, so its gap with that may be too wide."]}, "run_times": {"this_property": ["r²SCAN single point, 2 runs (54 atoms): 10 s (12 k-points) and 24 s (60 k-points) on 16 vCPUs (AMD EPYC).", "r²SCAN single point with band energies, 3 runs (54 atoms, 12 k-points): from 29 s (bands at 42 k-points) to 30 s (bands at 46 k-points) on 16 vCPUs (AMD EPYC), summing to 88 s.", "r²SCAN+SOC single point with band energies (54 atoms, 12 k-points, with a search for the band edges over many further k-points): 49 s on 16 vCPUs (AMD EPYC).", "Together these used 46 vCPU-minutes."]}}